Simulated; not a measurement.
{"formula": "Zr4AuC2As", "space_group": "P-6m2", "property": "optical response and colour of a metal", "method": {"name": "r²SCAN", "program": "dft", "known_error": "In our tests on 21 metals, its reflectance near 633 nm missed the measured one by 4 percentage points in the median, but by 19 to 28 in copper, TiN and AuAl₂, and in an earlier test by 38 in VN."}, "notes": ["The spectrum is that of independent particles, without local fields or spin–orbit coupling. The free electrons' damping isn't calculated, but taken as 0.1 eV. The transitions between bands are smeared by 0.1 eV, and their lifetimes, which would smooth peaks and dips, are left out.", "A reflectance is a flat surface's at normal incidence, and the colour is that of its mirror reflection in daylight. They and ε are means over polarisations. The film is free-standing and has that mean ε, and the sunlight is AM1.5G. The sphere is far smaller than the wavelength, and a value for a range is a mean over photon energy. The dip is the lowest clear local minimum from 390 to 750 nm, and its place is only rough.", "The lowest plasmon is taken as the first energy at which ε₁ rises through zero with an ε₂ under 2, or under 5 if that zero is sharp. The strongest peak of energy loss can lie far higher. Over 8 eV ε₁ often grazes zero, so the plasmon can be many eV wide, and another zero could have counted. Its energy hasn't been tested against measurement."], "values": {"unscreened_plasma_energy_of_free_electrons_eV": 3.13, "least_unscreened_plasma_energy_over_polarisations_eV": 1.51, "polarisation_of_plasmon_and_onset": "across c", "lowest_plasmon_eV": 17.04, "interband_onset_eV": null, "reflectance_percent": {"450 nm": 44, "550 nm": 39, "633 nm": 27, "650 nm": 28}, "permittivity_at_633_nm": {"ε1": 4.3, "ε2": 6.2}, "dip_in_reflectance": {"wavelength_nm": 640, "reflectance_percent": 27}, "interband_ε2": {"0.5 eV": 64, "0.75 eV": 47, "1 eV": 46, "1.25 eV": 29, "1.5 eV": 16, "2 eV": 6.6, "3 eV": 15, "5 eV": 8.2}, "colour_CIELAB": {"L*": 67, "a*": -5, "b*": -7, "C*": 9}, "sunlight_absorbed_by_an_opaque_piece_percent": 47, "daylight_through_a_10_nm_film_percent": 38, "width_of_hyperbolic_range_eV": 0.0, "absorption_of_a_small_sphere_in_water_um2_per_um3": {"400 to 700 nm": 14, "700 to 1350 nm": 7.4}, "mean_interband_ε2_from_800_to_2500_nm": 40}, "structure": {"cell": {"a": 3.426, "c": 13.183}, "sites": [["Zr", "2g", 0, 0, 0.3563], ["Zr", "2h", "1/3", "2/3", 0.1632], ["Au", "1a", 0, 0, 0], ["C", "2i", "2/3", "1/3", 0.2601], ["As", "1d", "1/3", "2/3", 0.5]], "relaxed_in": "r²SCAN", "starting_structure": "a calculated one from the Open Quantum Materials Database"}, "ground_state": {"method": "r²SCAN", "program": "dft", "energy_above_hull_meV_per_atom": 69, "magnetic_order": "none"}, "notes_on_the_results": {"notes": ["The free electrons' plasma energy is 3.13 eV (3.7 across c and 1.5 along c). The plasmon is given for light polarised across c, where the crystal conducts best. That polarisation's ε₁ first rises through zero at 0.89 eV, but with an ε₂ of 36 that is too damped to count as a plasmon. The lowest zero that is sharp, or has little loss, is the plasmon at 17.04 eV.", "Up to 8 eV, the mean ε₂ of the transitions between bands has local peaks of 66 at 0.6 eV and 15 at 3.2 eV. For light polarised across c, the ε₂ of the transitions between bands is already over 1 at 0.3 eV, the lowest energy that is looked at, so no onset is given. A clear window, in which it stays under 1 just above the plasmon, is looked for only where the plasmon lies under 5 eV.", "At 633 nm, depending on the polarisation, it reflects 26% across c and 30% along c, a contrast of 5 points by the unrounded values.", "Between 0.5 and 5 eV, a small sphere of it in water absorbs with its most prominent peak at 1.80 eV, where its cross-section for each volume is 28 μm² per μm³ and ε is −2.4 + 5.7i for the polarisation that absorbs most. By 5 eV that cross-section has risen further, to 51. The sphere's plasmon needs ε₁ near −3.5 and a small ε₂.", "From 4.14 eV to 4.83 eV, ε₁ is negative for one polarisation and positive for another, and that is the widest of several such stretches. But to count as hyperbolic it has to be larger in size than ε₂ in both, and no such range is 0.05 eV wide. Within that stretch it comes nearest at 4.32 eV, where ε is −1.7 + 12i across c and 1.4 + 10i along c."]}, "run_times": {"this_property": ["r²SCAN single point with independent-particle optics (8 atoms, 676 k-points, 107 bands, k·p interpolation between the k-points): 80 s on 4 vCPUs (AMD EPYC)."]}}